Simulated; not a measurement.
{"material": "amorphous Al₀.₈Si₀.₂O₀.₃₆N₀.₈₃ on 4H-SiC", "family": "amorphous insulators on GaN and silicon carbide", "design": {"channel": "4H-SiC", "host": "Al", "guest": "Si", "share": 0.2, "nitrogen": 0.7}, "what": "one cell of amorphous Al₀.₈Si₀.₂O₀.₃₆N₀.₈₃", "formula": "Al48N50O21Si12", "method": "Quenched from the melt with the learned potential PET-MAD, which also gave the vibrations, and relaxed with its cell in r²SCAN (our DFT code). The gap with vibrations is from one snapshot, so its difference from the gap at rest is noisy. A gap is at Γ. It passes over one filled level for every 20 anions, and up to as many empty ones that are spread over fewer than ten atoms. Our DFT code is version 0.2.0, and VASP is version 6.6.1, in our patched build r10. PET-MAD gives forces in two ways, as the gradient of its energy and by a quicker direct prediction, which needn't agree with it. This cell was quenched with the gradient, and the glasses in the method's own check against measurements with the direct forces. The optical permittivity is from r²SCAN in VASP.", "check_against_measurements": {"summary": "Barriers for holes were compared with 18 photoemission values from three groups, mostly of simple oxides on GaN. A change of insulator within one group's values was 0.63 eV off, against 1.03 eV for predicting no change, but among the metal oxides alone it was hardly better than predicting no change. Barriers for electrons failed the same check (1.6 eV off, no better than no change), and oxynitrides, the interface's own dipole and the other properties are unchecked.", "properties": {"barrier for holes": {"bar": "missed, with an error in a change of 0.63 eV, where 0.5 was allowed and predicting no change gives 1.03", "least_change_taken_as_resolved": "0.65 eV"}}, "failed": {"barrier for electrons": "an error in a change of 1.63 eV, against a bar of 0.50 and 1.60 for predicting no change"}}, "known_limit": "Against 12 measured cases on GaN and SiC, ten of this method's conduction edges were within about 0.8 eV, as often high as low. MgO's was about 3 eV too low, and that of an oxide of Al and Ti 1.5 eV too high. So a change in the barrier for electrons between insulators was no better than predicting none.", "caveats": ["By our own rule, a cell is partly crystallised if its cations' strongest Bragg peak is over half a perfect crystal's. Glassy ones have 0.15 to 0.4 of it, and some lie between.", "The hybrid's gaps of these glasses can miss those of real films by about 2 eV either way. Silica's is 9.9 eV against a measured 8.9 (Afanas'ev and Stesmans, 2000), and MgO's barriers on GaN are 2.3 eV for holes and 0.1 for electrons, against a measured 1.2 and 2.8 (Supardan and colleagues, 2019)."], "quench_ps": 13.8, "partly_crystallised": false, "density_g_cm3": 3.093, "optical_permittivity_zz": 3.824, "gap_ev": {"r2scan": 3.51, "hse06": 4.313, "dielectric_dependent_pbe0": 5.145, "dielectric_dependent_pbe0_with_vibrations": 4.782}, "cations": {"Al": {"anions_around": 4.25, "median_bond_angstrom": 1.887}, "Si": {"anions_around": 4.0, "median_bond_angstrom": 1.719}}, "largest_force_left_ev_angstrom": 0.024, "structure_from_learned_potential": {"lattice_angstrom": [[11.279, 0.0, 0.0], [0.0, 11.279, 0.0], [0.0, 0.0, 11.279]], "sites_fractional": [["O", 0.5679, 0.8871, 0.7292], ["Al", 0.9261, 0.2104, 0.0717], ["Al", 0.4515, 0.8442, 0.2696], ["Si", 0.752, 0.0315, 0.0593], ["N", 0.3301, 0.4211, 0.8631], ["N", 0.9372, 0.3562, 0.9913], ["N", 0.8139, 0.3627, 0.434], ["N", 0.3337, 0.8088, 0.5858], ["Al", 0.7958, 0.0312, 0.8347], ["N", 0.1069, 0.822, 0.4494], ["Al", 0.963, 0.3176, 0.3646], ["N", 0.7095, 0.3515, 0.164], ["N", 0.5568, 0.4218, 0.3709], ["Al", 0.6381, 0.6316, 0.5954], ["N", 0.2992, 0.9844, 0.7344], ["N", 0.0384, 0.9952, 0.6211], ["Si", 0.2523, 0.8748, 0.4736], ["Si", 0.2046, 0.3594, 0.238], ["Al", 0.8272, 0.1088, 0.3043], ["O", 0.7424, 0.5057, 0.605], ["O", 0.952, 0.5502, 0.7596], ["O", 0.2335, 0.1806, 0.8904], ["Al", 0.5061, 0.4082, 0.5269], ["O", 0.5133, 0.4683, 0.0761], ["O", 0.899, 0.7198, 0.8995], ["Al", 0.1233, 0.7472, 0.9591], ["N", 0.7459, 0.5323, 0.9637], ["N", 0.4345, 0.8545, 0.1075], ["Al", 0.6373, 0.7935, 0.8433], ["Al", 0.6044, 0.8488, 0.0883], ["Al", 0.1937, 0.1912, 0.0463], ["Al", 0.0152, 0.8692, 0.7196], ["N", 0.7063, 0.6807, 0.7416], ["Si", 0.3442, 0.9502, 0.0389], ["Al", 0.8685, 0.6802, 0.748], ["N", 0.921, 0.0828, 0.437], ["Al", 0.7106, 0.801, 0.3761], ["Al", 0.5427, 0.5839, 0.379], ["N", 0.5773, 0.2735, 0.9581], ["Al", 0.4774, 0.3479, 0.8496], ["O", 0.3376, 0.6143, 0.0725], ["N", 0.4806, 0.5726, 0.5659], ["Al", 0.6872, 0.3251, 0.3265], ["Al", 0.3253, 0.6372, 0.5623], ["Al", 0.2716, 0.4859, 0.0004], ["N", 0.131, 0.5733, 0.9525], ["N", 0.1913, 0.3571, 0.0817], ["Si", 0.5545, 0.1197, 0.2216], ["N", 0.4154, 0.0348, 0.9365], ["Al", 0.8097, 0.5287, 0.4543], ["O", 0.2705, 0.8406, 0.9573], ["O", 0.2255, 0.5878, 0.4602], ["N", 0.1486, 0.6753, 0.2325], ["Al", 0.8153, 0.4334, 0.0778], ["N", 0.5132, 0.0636, 0.5789], ["Al", 0.6554, 0.9767, 0.6243], ["Al", 0.913, 0.8669, 0.21], ["Al", 0.0493, 0.4594, 0.0517], ["Al", 0.8448, 0.6453, 0.0282], ["Al", 0.1164, 0.5709, 0.7825], ["N", 0.4153, 0.2151, 0.7561], ["Al", 0.7074, 0.5066, 0.7957], ["O", 0.3819, 0.7066, 0.8289], ["O", 0.8283, 0.7768, 0.1087], ["N", 0.6069, 0.0468, 0.0954], ["O", 0.9108, 0.2311, 0.239], ["N", 0.1933, 0.2127, 0.6459], ["O", 0.7977, 0.038, 0.664], ["N", 0.6655, 0.1511, 0.3315], ["Al", 0.5748, 0.0386, 0.4245], ["Al", 0.4339, 0.932, 0.6456], ["N", 0.041, 0.8648, 0.0437], ["N", 0.0535, 0.121, 0.0661], ["Si", 0.4804, 0.2093, 0.6139], ["N", 0.3932, 0.2856, 0.5037], ["Al", 0.3074, 0.6066, 0.2369], ["N", 0.9629, 0.5885, 0.4256], ["O", 0.6188, 0.8244, 0.2463], ["N", 0.7876, 0.3562, 0.7754], ["N", 0.0873, 0.38, 0.7604], ["N", 0.5718, 0.7241, 0.9769], ["N", 0.8346, 0.004, 0.179], ["N", 0.2954, 0.8612, 0.3277], ["N", 0.2513, 0.0337, 0.1239], ["O", 0.9361, 0.2181, 0.6419], ["Al", 0.4045, 0.7338, 0.993], ["N", 0.6591, 0.9109, 0.479], ["Al", 0.7536, 0.3434, 0.6071], ["N", 0.5456, 0.4973, 0.8205], ["Al", 0.5549, 0.1085, 0.9491], ["Al", 0.896, 0.8607, 0.9664], ["Si", 0.5725, 0.3389, 0.1008], ["N", 0.7319, 0.9139, 0.948], ["N", 0.3167, 0.4506, 0.2728], ["Al", 0.5864, 0.561, 0.976], ["N", 0.2244, 0.0321, 0.4669], ["N", 0.0664, 0.9335, 0.2591], ["O", 0.9251, 0.7679, 0.6289], ["O", 0.6525, 0.1075, 0.8171], ["N", 0.8125, 0.141, 0.9692], ["Si", 0.0654, 0.2936, 0.6369], ["Al", 0.4184, 0.3338, 0.319], ["Al", 0.1066, 0.4941, 0.4416], ["N", 0.6876, 0.6471, 0.4324], ["Al", 0.9655, 0.7437, 0.4746], ["N", 0.5979, 0.3028, 0.6134], ["Al", 0.72, 0.2471, 0.8763], ["Al", 0.0145, 0.5797, 0.2591], ["Al", 0.2371, 0.307, 0.7854], ["N", 0.4625, 0.0258, 0.3033], ["N", 0.0817, 0.3405, 0.4943], ["N", 0.9263, 0.5493, 0.1297], ["Al", 0.9378, 0.3995, 0.8301], ["Al", 0.0565, 0.9881, 0.4258], ["Si", 0.1548, 0.8082, 0.2965], ["N", 0.0721, 0.4249, 0.2848], ["Al", 0.1882, 0.0549, 0.6299], ["N", 0.4848, 0.2493, 0.189], ["Al", 0.2352, 0.245, 0.4781], ["Si", 0.3415, 0.1004, 0.8262], ["Si", 0.9187, 0.0819, 0.5868], ["N", 0.2457, 0.2256, 0.3086], ["Al", 0.2966, 0.0607, 0.2974], ["Al", 0.3953, 0.5539, 0.7767], ["O", 0.9257, 0.9397, 0.8288], ["O", 0.2573, 0.5733, 0.6929], ["Si", 0.0963, 0.9896, 0.1152], ["Al", 0.2718, 0.8146, 0.7747], ["O", 0.8714, 0.8094, 0.3565], ["O", 0.4401, 0.6759, 0.3031], ["N", 0.1192, 0.7612, 0.7881]]}, "structure_after_r2scan": {"lattice_angstrom": [[11.454, -0.102, 0.014], [-0.102, 11.273, 0.026], [0.014, 0.026, 11.097]], "sites_fractional": [["O", 0.5648, 0.8868, 0.7337], ["Al", 0.9276, 0.2092, 0.0706], ["Al", 0.4482, 0.8443, 0.2715], ["Si", 0.7512, 0.03, 0.06], ["N", 0.3329, 0.4203, 0.8651], ["N", 0.9359, 0.3547, 0.988], ["N", 0.8121, 0.364, 0.4365], ["N", 0.3332, 0.8081, 0.5856], ["Al", 0.7997, 0.0283, 0.8357], ["N", 0.1057, 0.8195, 0.4493], ["Al", 0.9615, 0.3205, 0.3654], ["N", 0.7092, 0.3497, 0.1634], ["N", 0.5572, 0.4236, 0.3679], ["Al", 0.6373, 0.6352, 0.5954], ["N", 0.2991, 0.9855, 0.7328], ["N", 0.0411, 0.9934, 0.6183], ["Si", 0.2502, 0.8718, 0.4725], ["Si", 0.2033, 0.3603, 0.2385], ["Al", 0.8256, 0.1119, 0.3071], ["O", 0.7376, 0.5091, 0.6062], ["O", 0.9531, 0.549, 0.755], ["O", 0.2337, 0.1794, 0.8914], ["Al", 0.5061, 0.4103, 0.5258], ["O", 0.5174, 0.4664, 0.0759], ["O", 0.9021, 0.7186, 0.8998], ["Al", 0.1256, 0.7458, 0.9563], ["N", 0.7458, 0.5334, 0.9631], ["N", 0.4328, 0.856, 0.107], ["Al", 0.6392, 0.7931, 0.8443], ["Al", 0.5979, 0.8533, 0.0888], ["Al", 0.1913, 0.1904, 0.0483], ["Al", 0.0178, 0.8677, 0.7213], ["N", 0.7081, 0.6832, 0.7418], ["Si", 0.3422, 0.9497, 0.0387], ["Al", 0.8685, 0.6778, 0.7488], ["N", 0.9241, 0.0837, 0.4369], ["Al", 0.7064, 0.8049, 0.3811], ["Al", 0.5415, 0.5857, 0.3792], ["N", 0.5805, 0.2719, 0.9545], ["Al", 0.4784, 0.3491, 0.85], ["O", 0.3383, 0.6128, 0.0733], ["N", 0.4816, 0.5756, 0.56], ["Al", 0.685, 0.3255, 0.3273], ["Al", 0.3273, 0.6365, 0.5597], ["Al", 0.2688, 0.4866, 0.0003], ["N", 0.1318, 0.5721, 0.9518], ["N", 0.1879, 0.3564, 0.0804], ["Si", 0.5542, 0.1186, 0.2219], ["N", 0.4141, 0.0377, 0.9376], ["Al", 0.8074, 0.5318, 0.4534], ["O", 0.2736, 0.8392, 0.9549], ["O", 0.2254, 0.5886, 0.4578], ["N", 0.148, 0.6732, 0.2284], ["Al", 0.8156, 0.4304, 0.0752], ["N", 0.5117, 0.0658, 0.5814], ["Al", 0.6521, 0.9846, 0.633], ["Al", 0.9067, 0.8718, 0.2219], ["Al", 0.0481, 0.4573, 0.05], ["Al", 0.8472, 0.6443, 0.0305], ["Al", 0.1174, 0.5698, 0.7799], ["N", 0.4137, 0.2176, 0.7562], ["Al", 0.7066, 0.5057, 0.7934], ["O", 0.3834, 0.7066, 0.8278], ["O", 0.8451, 0.7759, 0.1133], ["N", 0.6068, 0.0445, 0.094], ["O", 0.9082, 0.2346, 0.2388], ["N", 0.1949, 0.214, 0.6444], ["O", 0.8001, 0.0372, 0.6638], ["N", 0.6643, 0.15, 0.3331], ["Al", 0.5731, 0.0364, 0.4269], ["Al", 0.4344, 0.9314, 0.6463], ["N", 0.0512, 0.8689, 0.0297], ["N", 0.0524, 0.1206, 0.0692], ["Si", 0.478, 0.2111, 0.613], ["N", 0.3933, 0.2876, 0.5017], ["Al", 0.3054, 0.6073, 0.2397], ["N", 0.9615, 0.5888, 0.425], ["O", 0.616, 0.8269, 0.2484], ["N", 0.7878, 0.3558, 0.7714], ["N", 0.0897, 0.3807, 0.7625], ["N", 0.5706, 0.7255, 0.9797], ["N", 0.8305, 0.0052, 0.1827], ["N", 0.2917, 0.8573, 0.3246], ["N", 0.2493, 0.0329, 0.124], ["O", 0.9453, 0.2121, 0.6506], ["Al", 0.405, 0.7337, 0.9927], ["N", 0.6527, 0.911, 0.487], ["Al", 0.7475, 0.3478, 0.6044], ["N", 0.546, 0.4994, 0.8186], ["Al", 0.5543, 0.1075, 0.9462], ["Al", 0.9021, 0.8593, 0.969], ["Si", 0.5752, 0.3378, 0.0991], ["N", 0.7366, 0.9106, 0.9521], ["N", 0.3167, 0.4503, 0.2727], ["Al", 0.5884, 0.563, 0.9762], ["N", 0.2253, 0.028, 0.4644], ["N", 0.0623, 0.9286, 0.2567], ["O", 0.9261, 0.7679, 0.6308], ["O", 0.6545, 0.1013, 0.8141], ["N", 0.8124, 0.1405, 0.9684], ["Si", 0.0683, 0.2924, 0.6393], ["Al", 0.4187, 0.3352, 0.3166], ["Al", 0.1047, 0.4971, 0.4425], ["N", 0.6874, 0.6479, 0.4301], ["Al", 0.9641, 0.7438, 0.4765], ["N", 0.5953, 0.3044, 0.612], ["Al", 0.7214, 0.244, 0.8724], ["Al", 0.0145, 0.5791, 0.2566], ["Al", 0.2384, 0.3078, 0.7868], ["N", 0.4608, 0.0244, 0.3049], ["N", 0.0797, 0.3427, 0.4954], ["N", 0.9258, 0.5444, 0.1288], ["Al", 0.9376, 0.3987, 0.8254], ["Al", 0.057, 0.9864, 0.4268], ["Si", 0.1516, 0.8055, 0.2939], ["N", 0.0733, 0.4263, 0.2852], ["Al", 0.1902, 0.0552, 0.6274], ["N", 0.4865, 0.2475, 0.1883], ["Al", 0.2352, 0.2527, 0.4778], ["Si", 0.3404, 0.1016, 0.8262], ["Si", 0.9228, 0.0799, 0.5892], ["N", 0.2434, 0.2258, 0.3087], ["Al", 0.2963, 0.0615, 0.2991], ["Al", 0.3961, 0.554, 0.7786], ["O", 0.9266, 0.9397, 0.8281], ["O", 0.2607, 0.5711, 0.6927], ["Si", 0.0965, 0.9874, 0.1117], ["Al", 0.2736, 0.8125, 0.772], ["O", 0.8664, 0.8143, 0.3674], ["O", 0.4383, 0.6772, 0.3053], ["N", 0.1225, 0.758, 0.7831]]}, "run_times": ["r²SCAN and HSE06 on the channel's crystal in our DFT code (8 atoms): 8 s on 16 vCPUs (Intel Xeon).", "melt and quench of the insulator on the channel with PET-MAD, 10 runs (308 atoms): 1,050 to 4,921 s each on 16 vCPUs (AMD EPYC, Intel Xeon).", "r²SCAN relaxation of the stack in our DFT code, 10 runs (404 atoms): 134 to 427 s each on 16 vCPUs (AMD EPYC, Intel Xeon).", "melt, quench and vibrations of the glass with PET-MAD, on its energy's gradient, 6 runs (131 atoms): 5,900 to 5,985 s each on 4 vCPUs (AMD EPYC).", "r²SCAN relaxation of the glass in our DFT code, 6 runs (131 atoms): 82 to 400 s each on 16 vCPUs (AMD EPYC, Intel Xeon).", "levels of the glass in our DFT code, once with HSE06 and twice with dielectric-dependent PBE0, 6 runs (131 atoms): 157 to 368 s each on 16 vCPUs (AMD EPYC, Intel Xeon)."]}